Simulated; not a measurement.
{"formula": "Ba2HfVO6", "space_group": "I4/mmm", "property": "altermagnetism and spin splitting", "method": {"name": "r²SCAN+U (U = 1 eV on V)", "program": "dft", "known_error": "Its classing of a given order agreed with a second analysis for all 137 antiferromagnets in our tests, so it is as sure as the calculated order and structure."}, "notes": ["In the calculated order, spins are opposed in half of the V–V pairs at 5.72 Å and in all at 5.79 Å. The real crystal's pattern can be another.", "The values leave out spin–orbit coupling.", "The remaining notes are on the crystal's structure and ground state.", "r²SCAN+U can choose the wrong magnetic order, or give one to a crystal that really has none.", "A U can give moments to a compound with one d electron that really has none, as it does the metal SrVO₃, and VO₂, whose ions really pair."], "caution": "The crystal's structure or ground state is in some doubt; see the notes after the results.", "values": {"is_altermagnet": false, "largest_spin_moment_within_a_sphere_μB": 0.79}, "structure": {"cell": {"a": 5.791, "c": 7.991}, "sites": [["Ba", "4d", 0, 0.5, 0.25], ["Hf", "2a", 0, 0, 0], ["V", "2b", 0, 0, 0.5], ["O", "4e", 0, 0, 0.2649], ["O", "8h", 0.2538, 0.2538, 0]], "relaxed_in": "r²SCAN+U (U = 1 eV on V)", "starting_structure": "a calculated one from the Alexandria database"}, "ground_state": {"method": "r²SCAN+U", "program": "dft", "energy_above_hull_meV_per_atom": 45, "magnetic_order": "antiferromagnetic"}, "notes_on_the_results": {"notes": ["It isn't an altermagnet, since a translation takes one spin's atoms to the other's, which makes the two spins' bands the same at every k-point. None of the orders that were searched is one.", "The remaining notes are on the crystal's structure and ground state.", "The lowest calculated mixture of competing phases rests on the fitted energy of V, with which that metal's compounds are usually off by 0.1 eV for each of its atoms, and seldom by over 0.3. Alloys and other metal-rich compounds of V are left out in r²SCAN+U, and one of them might lower the mixture."]}}